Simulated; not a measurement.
{"series": "Guests put into the same voids of amorphous Ta₅₀N₃₂O₁₈, in which only the guest changes", "guest": "Li", "host": "amorphous Ta₅₀N₃₂O₁₈", "what": "One extra Li atom, put in turn into each cell's roomiest void and the roomiest that lies 4.5 Å or more from that, and the lowest way that was found out of the place in which it comes to rest. That can be the site of a host atom, which it has pushed away. These are single hops, often uphill or with neighbours moving too, and not a path across the film.", "method": "Plane-wave PAW DFT in our DFT code, in neutral cells at the host's own lattice, with a Gaussian smearing of 0.1 eV and no vibrational terms. r²SCAN relaxed the atoms to about 0.025 eV/Å, and ran climbing-image elastic bands to 0.06, at the one k-point (¼, ¼, ¼) and without the program's default test that a top has only one unstable direction. Its energies are single points with a search for lower electronic states, on a shifted 2×2×2 mesh, with a smooth cutoff centred on 540 eV, and are extrapolated to no smearing. PBEsol and RPBE have the same structures, scaled to the host's volume in that functional, with no relaxation or search of their own, so a very low barrier can come out negative. They start from r²SCAN's state, or for a foreign guest from V to Ni afresh, with a moment on it.", "search": "The learned potential PET-MAD-S 1.6 let the guest fall, up to six times, to any lower state that it found within 2 Å or behind a barrier under 0.3 eV. It then pulled it in up to 16 directions until it rested in a well 2 Å or more away, and relaxed up to six of those paths. r²SCAN ran up to four of the lowest. From r²SCAN's start, another learned potential then made bands to up to 32 points around the guest, and r²SCAN ran up to three of the lowest. Where r²SCAN met a lower start, both searches proposed again from there, for up to six rounds in all. r²SCAN's lowest band from the last start that moves the guest 1.8 Å or more is given, with any that ends in a well preferred.", "definitions": "The solution energy is the cell's with the guest, less the host's and that of an atom of the guest's element. Where the host relaxed to a lower state once the guest was taken out, that state is the reference (host_settled_by_eV). The barrier is the path's top over its start, and the top over the element is the sum of those two. Any settling of the glass along the path counts in its top and end. An element's reference is its crystal, relaxed in each functional: body-centred cubic Li. A rate is (kT/h) exp(−barrier/kT), with that prefactor assumed, for a guest that is already at the start. It ignores the hop back, and so is no rate of diffusion. Neighbours lie within 0.45 Å of the sum of the two covalent radii. Charges and volumes are Bader's, and are null where the program warned of unstable basins at or beside the guest, and for Be, whose charges proved erratic. Moments are Hirshfeld's, and in a host that is otherwise no magnet a small one on the cell alone may be an artefact. atoms_near lists those within 3.6 Å of the guest, by their x, y and z from it in Å. band is at the one k-point, and gives each image's distance of the guest from its start in Å, and its energy in eV. Of the other bands, an unfinished one was usually stopped as too high, so its top is no saddle, and one to no well ends under 0.05 eV below its top. band's_warnings are the program's own codes. estimated_change_at_a_relaxed_volume_eV comes from the pressures and the bulk modulus, and isn't included in any value.", "lab_check": "This missed its check. It rests on three loose measurements of Cu's activation energy, with a mark of 25% on average. The last probably includes the energy of solution, and our mean top over the element is 58% under it. We found no value that we could use for amorphous Ta–N, Ta–Si–N, Ti–Si–N, W–N or a carbide. In 32 scored cases in metallic glasses the same barrier was on average 53% off, and too low in all. So these single hops' barriers and rates shouldn't be taken for those of long-range diffusion. No solution energy was checked.", "known_errors": "Sites differ, so in nitrides and carbides a case's mean solution energy has a standard error of about 0.24 eV (34% of its typical size), and its mean barrier one of 0.23 eV (18%). In other hosts those are 0.16 eV (26%) and 0.18 eV (16%). A missed path leaves a barrier too high, and a missed site leaves a solution energy too high and usually its barrier too low. A settling of the glass that no run exposed counts as binding, and leaves a solution energy too low. The later rounds of the search lowered the first round's top by over 0.1 eV in 161 of 791 voids. In 5% of hops the motion across the top is chiefly the host's, so the barrier of the guest's own step may differ. In 15 cases, a search twice as hard from another seed moved 90 solution energies by a mean of 0.24 eV (31% of their mean size): 22 down and 14 up by over 0.1 eV, and at worst by 2.0. It moved 88 barriers by a mean of 0.29 eV (22% of their mean size): 22 down and 24 up by over 0.1 eV, and at worst by 2.5. It moved those 15 cases' mean barriers by a mean of 0.16 eV (12% of their mean size). Going from the one k-point to the mesh moved 1309 barriers of voids and vacancies by a mean of 0.05 eV (5% of their mean size), and a 3×3×3 mesh then moved 16 voids' barriers by a mean of 0.02 eV (1% of their mean size). VASP's r²SCAN, on the same structures, differed from 23 barriers by a mean of 0.005 eV (0.5% of their mean size). The test of a top's order left 13 voids' barriers unchanged, 12 of them in metallic glasses. Three more, in trial cells of nitrides, gave no comparison, as the repeat found a lower start. No larger cell was tried.", "the_host": {"cells": "3 periodic cells with no surface, chosen from four or five for a low energy and no strong Bragg peak, though so small a cell can be partly ordered or demixed. Learned potentials quenched them from the melt (NEP89, under 1 GPa, at about 100 and 600 K/ps; PET-MAD-S 1.6 at about 300 K/ps), with springs to keep hot anions from pairing. The learned PET-MAD-S 1.6 annealed each briefly and kept whichever of 410 or more local disturbances, swaps of unlike atoms among them, lowered it, and r²SCAN relaxed it to about zero stress. Such a glass can still settle further, and a deposited film can be more porous, less pure or crystalline.", "atoms_in_a_cell": {"N": 36, "O": 20, "Ta": 56}, "in_r²SCAN_without_spin": {"density_g_cm3": 13.16, "one_cell's_rough_bulk_modulus_GPa": 230, "states_at_the_Fermi_level_per_eV_and_atom": 0.28, "mean_Bader_charges_e": {"N": -1.71, "O": -1.29, "Ta": 1.56}}}, "voids_that_led_to_another's_place": 1, "over_the_voids": {"solution_energy_eV": {"count": 5, "mean": {"PBEsol": -1.36, "RPBE": -1.08}, "r²SCAN's_range": [-2.09, -0.4], "r²SCAN's_standard_error": 0.31, "methods'_agreement_beyond_0.05_eV": {"on_each_member's_sign": {"agree": 5, "disagree": 0}, "on_each_pair's_order": {"agree": 9, "disagree": 0, "too_close_to_tell": 1}}}, "barrier_eV": {"count": 5, "mean": {"r²SCAN": 1.56, "PBEsol": 1.48, "RPBE": 1.34}, "r²SCAN's_range": [3.86], "r²SCAN's_standard_error": 0.63, "methods'_agreement_beyond_0.05_eV": {"on_each_member's_sign": {"agree": 5, "disagree": 0}, "on_each_pair's_order": {"agree": 10, "disagree": 0}}}, "top_over_the_element_eV": {"count": 5, "mean": {"r²SCAN": 0.19, "PBEsol": 0.12, "RPBE": 0.26}, "r²SCAN's_range": [1.78], "r²SCAN's_standard_error": 0.51, "methods'_agreement_beyond_0.05_eV": {"on_each_member's_sign": {"agree": 4, "disagree": 0, "too_close_to_tell": 1}, "on_each_pair's_order": {"agree": 10, "disagree": 0}}}}, "voids": [{"cell": 1, "solution_energy_eV": {"r²SCAN": -0.88, "PBEsol": -0.91, "RPBE": -0.72}, "barrier_eV": {"r²SCAN": 1.25, "PBEsol": 1.35, "RPBE": 1.15}, "top_over_the_element_eV": {"r²SCAN": 0.37, "PBEsol": 0.44, "RPBE": 0.43}, "end_over_start_eV": {"r²SCAN": 0.1, "PBEsol": 0.15, "RPBE": 0.14}, "log10_of_the_hop's_rate_per_s": {"100 °C": {"r²SCAN": -4.0, "PBEsol": -5.4, "RPBE": -2.7, "spread": 2.7}, "400 °C": {"r²SCAN": 3.8, "PBEsol": 3.0, "RPBE": 4.5, "spread": 1.5}}, "in_r²SCAN": {"start's_distance_from_the_void_Å": 0.5, "at_the_start": {"neighbours": {"N": {"count": 1, "shortest_Å": 2.1, "mean_Å": 2.1}, "O": {"count": 2, "shortest_Å": 1.87, "mean_Å": 1.9}, "Ta": {"count": 10, "shortest_Å": 2.77, "mean_Å": 3.06}}, "charge_e": 0.87, "volume_Å³": 2.9, "moment_μB": 0.0, "atoms_near": "O -0.80 -0.44 1.63; O 0.37 1.86 0.35; N -0.70 0.16 -1.98; N -2.08 -1.32 -0.43; Ta -0.31 2.22 -1.62; O 1.20 -2.12 1.32; Ta -0.56 -2.01 -1.91; Ta -1.06 -2.46 0.99; O 1.57 0.49 2.35; Ta 0.02 1.83 2.37; Ta 1.17 0.08 -2.83; O 1.78 1.76 -1.77; Ta 2.78 1.31 0.00; Ta 2.49 -1.92 -0.40; Ta -2.92 -0.24 1.32; Ta -2.80 0.18 -1.58; Ta 0.49 -1.27 3.11; O 3.39 -0.41 0.65"}, "host_atoms_displaced_over_1_Å_at_the_start": {}, "rise_in_the_cell's_pressure_on_insertion_GPa": 0.72, "estimated_change_at_a_relaxed_volume_eV": {"solution_energy": -0.01, "barrier": -0.05}, "at_the_top": {"neighbours": {"O": {"count": 3, "shortest_Å": 1.67, "mean_Å": 1.7}, "Ta": {"count": 5, "shortest_Å": 2.44, "mean_Å": 2.81}}, "charge_e": 0.86, "volume_Å³": 2.5, "moment_μB": 0.0, "atoms_near": "O -0.35 1.10 1.21; O -0.68 -1.57 -0.01; O 1.50 0.23 -0.79; Ta 0.69 -1.43 -1.85; Ta -1.49 -0.73 1.90; O -2.67 0.11 0.38; Ta 1.04 1.96 -1.54; O 1.73 0.03 2.08; O -1.49 2.49 -0.97; Ta 1.07 2.14 2.06; O 1.82 2.59 0.24; Ta -1.88 2.39 1.01; Ta -2.93 -1.84 -0.35; Ta 3.34 -0.78 -0.84; O -0.34 -0.55 3.53"}, "moving_most_across_the_top": "the guest", "at_the_end": {"neighbours": {"O": {"count": 4, "shortest_Å": 1.76, "mean_Å": 1.85}, "Ta": {"count": 7, "shortest_Å": 2.58, "mean_Å": 2.9}}, "charge_e": 0.86, "volume_Å³": 2.4, "moment_μB": 0.0}, "jump_Å": 3.56, "neighbours_left_behind": 10, "other_atoms_that_moved_over_1_Å": [], "band": [[0.0, 0.0], [0.6, 0.14], [1.2, 0.33], [1.8, 0.86], [2.4, 1.26], [3.1, 0.47], [3.6, 0.09]], "other_bands'_tops_eV": ["1.26", "1.33", "1.69 (unfinished)"], "moved_with_spin": false, "rise_in_the_cell's_pressure_from_start_to_top_GPa": 1.07}}, {"cell": 1, "doubts": ["Some of these results are doubtful; see the notes after them."], "solution_energy_eV": {"r²SCAN": -2.09, "PBEsol": -2.01, "RPBE": -1.68}, "barrier_eV": {"r²SCAN": 3.86, "PBEsol": 3.81, "RPBE": 3.54}, "top_over_the_element_eV": {"r²SCAN": 1.78, "PBEsol": 1.8, "RPBE": 1.86}, "end_over_start_eV": {"r²SCAN": 1.25, "PBEsol": 1.17, "RPBE": 1.08}, "log10_of_the_hop's_rate_per_s": {"100 °C": {"r²SCAN": -39.3, "PBEsol": -38.5, "RPBE": -35.0, "spread": 4.3}, "400 °C": {"r²SCAN": -15.8, "PBEsol": -15.3, "RPBE": -13.4, "spread": 2.4}}, "host_settled_by_eV": {"r²SCAN": 0.89}, "in_r²SCAN": {"start's_distance_from_the_void_Å": 3.4, "at_the_start": {"neighbours": {"O": {"count": 4, "shortest_Å": 1.79, "mean_Å": 1.83}, "Ta": {"count": 3, "shortest_Å": 2.74, "mean_Å": 2.98}}, "charge_e": 0.88, "volume_Å³": 2.6, "moment_μB": 0.0}, "host_atoms_displaced_over_1_Å_at_the_start": {"N": 1}, "rise_in_the_cell's_pressure_on_insertion_GPa": 0.57, "estimated_change_at_a_relaxed_volume_eV": {"solution_energy": -0.02, "barrier": -0.07}, "at_the_top": {"neighbours": {"O": {"count": 4, "shortest_Å": 1.68, "mean_Å": 1.78}, "Ta": {"count": 5, "shortest_Å": 2.22, "mean_Å": 2.69}}, "charge_e": 0.84, "volume_Å³": 2.2, "moment_μB": 0.0, "atoms_near": "O 0.70 -1.27 -0.86; O 1.07 0.62 1.23; O -1.19 1.05 -0.80; O -1.54 -1.00 0.59; Ta -1.26 1.03 1.51; Ta 2.29 -0.08 -0.43; Ta -1.30 -1.45 -1.39; O -0.61 -0.66 -3.03; Ta -0.66 3.05 -0.73; N 2.11 0.59 -2.39; Ta 1.19 2.77 1.32; O -0.82 0.32 3.31; N 3.08 1.74 0.25; O -0.59 -3.31 -1.23"}, "moving_most_across_the_top": "the guest", "at_the_end": {"neighbours": {"N": {"count": 2, "shortest_Å": 2.02, "mean_Å": 2.02}, "O": {"count": 2, "shortest_Å": 1.86, "mean_Å": 1.86}, "Ta": {"count": 6, "shortest_Å": 2.73, "mean_Å": 2.82}}, "charge_e": 0.87, "volume_Å³": 2.6, "moment_μB": 0.0}, "jump_Å": 6.48, "neighbours_left_behind": 7, "other_atoms_that_moved_over_1_Å": [], "band": [[0.0, 0.0], [0.8, 0.33], [1.5, 0.35], [2.1, 0.51], [2.8, 1.01], [3.4, 3.16], [4.0, 3.96], [4.6, 3.6], [5.2, 2.93], [5.9, 1.79], [6.5, 1.31]], "other_bands'_tops_eV": ["3.98"], "moved_with_spin": false, "rise_in_the_cell's_pressure_from_start_to_top_GPa": 0.98}, "notes_on_the_results": {"doubts": ["The host settled by 0.9 eV around this guest, so its cell is no longer quite the one that other guests met."]}}, {"cell": 2, "doubts": ["Some of these results are doubtful; see the notes after them."], "solution_energy_eV": {"r²SCAN": -1.79, "PBEsol": -1.75, "RPBE": -1.44}, "barrier_eV": {"r²SCAN": 1.82, "PBEsol": 1.49, "RPBE": 1.23}, "top_over_the_element_eV": {"r²SCAN": 0.03, "PBEsol": -0.26, "RPBE": -0.21}, "end_over_start_eV": {"r²SCAN": 1.58, "PBEsol": 1.26, "RPBE": 1.0}, "log10_of_the_hop's_rate_per_s": {"100 °C": {"r²SCAN": -11.6, "PBEsol": -7.2, "RPBE": -3.7, "spread": 7.9}, "400 °C": {"r²SCAN": -0.5, "PBEsol": 2.0, "RPBE": 3.9, "spread": 4.4}}, "host_settled_by_eV": {"r²SCAN": 1.14}, "in_r²SCAN": {"start's_distance_from_the_void_Å": 1.4, "at_the_start": {"neighbours": {"O": {"count": 4, "shortest_Å": 1.97, "mean_Å": 2.01}, "Ta": {"count": 5, "shortest_Å": 3.01, "mean_Å": 3.24}}, "charge_e": 0.91, "volume_Å³": 3.3, "moment_μB": 0.0}, "host_atoms_displaced_over_1_Å_at_the_start": {"Ta": 2}, "rise_in_the_cell's_pressure_on_insertion_GPa": 0.04, "estimated_change_at_a_relaxed_volume_eV": {"solution_energy": 0.0, "barrier": 0.04}, "at_the_top": {"neighbours": {"N": {"count": 1, "shortest_Å": 1.88, "mean_Å": 1.88}, "O": {"count": 2, "shortest_Å": 2.17, "mean_Å": 2.2}, "Ta": {"count": 5, "shortest_Å": 2.7, "mean_Å": 3.03}}, "charge_e": 0.9, "volume_Å³": 3.4, "moment_μB": 0.0}, "moving_most_across_the_top": "the guest", "at_the_end": {"neighbours": {"N": {"count": 1, "shortest_Å": 1.93, "mean_Å": 1.93}, "O": {"count": 3, "shortest_Å": 1.96, "mean_Å": 2.06}, "Ta": {"count": 3, "shortest_Å": 2.7, "mean_Å": 2.86}}, "charge_e": 0.89, "volume_Å³": 3.1, "moment_μB": 0.0}, "jump_Å": 3.39, "neighbours_left_behind": 9, "other_atoms_that_moved_over_1_Å": ["Ta 1.2", "O 1.0", "N 1.0"], "band": [[0.0, 0.0], [0.0, 0.23], [0.0, 0.51], [0.1, 0.67], [0.4, 0.98], [1.3, 1.33], [2.4, 1.91], [3.1, 1.72], [3.4, 1.68]], "other_bands'_tops_eV": ["2.03", "2.03", "2.03", "2.57 (unfinished)"], "moved_with_spin": false, "rise_in_the_cell's_pressure_from_start_to_top_GPa": 1.16}, "notes_on_the_results": {"doubts": ["The host settled by 1.1 eV around this guest, so its cell is no longer quite the one that other guests met."]}}, {"cell": 2, "solution_energy_eV": {"r²SCAN": -0.4, "PBEsol": -0.43}, "barrier_eV": {"r²SCAN": 0.58, "PBEsol": 0.48, "RPBE": 0.48}, "top_over_the_element_eV": {"PBEsol": 0.05, "RPBE": 0.31}, "end_over_start_eV": {"r²SCAN": 0.16, "PBEsol": 0.07, "RPBE": 0.13}, "log10_of_the_hop's_rate_per_s": {"100 °C": {"r²SCAN": 5.1, "PBEsol": 6.4, "RPBE": 6.4, "spread": 1.3}, "400 °C": {"r²SCAN": 8.8, "PBEsol": 9.5, "RPBE": 9.5, "spread": 0.7}}, "host_settled_by_eV": {"r²SCAN": 0.12}, "in_r²SCAN": {"start's_distance_from_the_void_Å": 0.4, "at_the_start": {"neighbours": {"N": {"count": 2, "shortest_Å": 1.98, "mean_Å": 2.13}, "O": {"count": 3, "shortest_Å": 1.75, "mean_Å": 1.9}, "Ta": {"count": 7, "shortest_Å": 2.52, "mean_Å": 2.91}}, "charge_e": 0.87, "volume_Å³": 2.6, "moment_μB": 0.0}, "host_atoms_displaced_over_1_Å_at_the_start": {"Ta": 1}, "rise_in_the_cell's_pressure_on_insertion_GPa": 0.61, "estimated_change_at_a_relaxed_volume_eV": {"solution_energy": 0.01, "barrier": 0.0}, "at_the_top": {"neighbours": {"N": {"count": 1, "shortest_Å": 1.93, "mean_Å": 1.93}, "O": {"count": 2, "shortest_Å": 1.77, "mean_Å": 1.8}, "Ta": {"count": 7, "shortest_Å": 2.5, "mean_Å": 2.94}}, "charge_e": 0.87, "volume_Å³": 2.7, "moment_μB": 0.0}, "moving_most_across_the_top": "the guest", "at_the_end": {"neighbours": {"N": {"count": 1, "shortest_Å": 2.02, "mean_Å": 2.02}, "O": {"count": 2, "shortest_Å": 1.85, "mean_Å": 1.91}, "Ta": {"count": 5, "shortest_Å": 2.58, "mean_Å": 2.81}}, "charge_e": 0.87, "volume_Å³": 3.0, "moment_μB": 0.0}, "jump_Å": 3.52, "neighbours_left_behind": 10, "other_atoms_that_moved_over_1_Å": [], "band": [[0.0, 0.0], [0.6, 0.18], [1.1, 0.33], [1.7, 0.46], [2.3, 0.59], [2.9, 0.41], [3.5, 0.22]], "other_bands'_tops_eV": ["0.59", "0.87", "0.87", "0.86 (unfinished)", "1.99 (unfinished)"], "moved_with_spin": false, "rise_in_the_cell's_pressure_from_start_to_top_GPa": 0.16}}, {"cell": 3, "barrier_eV": {"PBEsol": 0.3, "RPBE": 0.27}, "end_over_start_eV": {"RPBE": 0.14}, "log10_of_the_hop's_rate_per_s": {"100 °C": {"r²SCAN": 9.1, "PBEsol": 8.9, "RPBE": 9.2, "spread": 0.3}, "400 °C": {"r²SCAN": 11.0, "PBEsol": 10.9, "RPBE": 11.1, "spread": 0.2}}, "in_r²SCAN": {"start's_distance_from_the_void_Å": 1.7, "at_the_start": {"neighbours": {"N": {"count": 1, "shortest_Å": 2.1, "mean_Å": 2.1}, "O": {"count": 2, "shortest_Å": 2.02, "mean_Å": 2.1}, "Ta": {"count": 4, "shortest_Å": 3.04, "mean_Å": 3.22}}, "charge_e": 0.91, "volume_Å³": 3.9, "moment_μB": 0.0}, "host_atoms_displaced_over_1_Å_at_the_start": {}, "rise_in_the_cell's_pressure_on_insertion_GPa": -0.26, "estimated_change_at_a_relaxed_volume_eV": {"solution_energy": 0.0, "barrier": 0.0}, "at_the_top": {"neighbours": {"N": {"count": 1, "shortest_Å": 2.16, "mean_Å": 2.16}, "O": {"count": 1, "shortest_Å": 2.01, "mean_Å": 2.01}, "Ta": {"count": 5, "shortest_Å": 2.91, "mean_Å": 3.25}}, "charge_e": 0.93, "volume_Å³": 4.4, "moment_μB": 0.0}, "moving_most_across_the_top": "the guest", "at_the_end": {"neighbours": {"O": {"count": 2, "shortest_Å": 1.96, "mean_Å": 2.07}, "Ta": {"count": 4, "shortest_Å": 3.16, "mean_Å": 3.21}}, "charge_e": 0.92, "volume_Å³": 4.0, "moment_μB": 0.0}, "jump_Å": 2.71, "neighbours_left_behind": 6, "other_atoms_that_moved_over_1_Å": [], "band": [[0.0, 0.0], [0.5, 0.06], [1.0, 0.11], [1.4, 0.25], [1.8, 0.3], [2.3, 0.25], [2.7, 0.2]], "other_bands'_tops_eV": ["0.30", "0.30", "2.68 (unfinished)"], "moved_with_spin": false, "rise_in_the_cell's_pressure_from_start_to_top_GPa": 0.2}}], "run_times": ["a search for paths on the learned potential PET-MAD-S 1.6 (113 atoms): 2,833 s on 16 vCPUs (AMD EPYC).", "r²SCAN relaxations and elastic bands in our DFT code, for a guest in a void, 15 runs (113 atoms): 32 to 222 s each on one H100.", "searches for saddles and their ends with a learned potential, and not DFT, 8 runs (113 atoms): 21 to 106 s each on one shared H100.", "searches for lower electronic states, and single points in r²SCAN, PBEsol and RPBE, in our DFT code, 10 runs (112 to 113 atoms): 50 to 206 s each on one H100.", "a search for paths on the learned potential PET-MAD-S 1.6, 2 runs (113 atoms): 1,353 to 2,822 s each on 4 vCPUs (AMD EPYC).", "r²SCAN relaxation of an element's crystal in our DFT code (1 atoms): 8 s on 8 vCPUs (AMD EPYC).", "PBEsol relaxation of an element's crystal in our DFT code (1 atoms): 7 s on 8 vCPUs (AMD EPYC).", "RPBE relaxation of an element's crystal in our DFT code (1 atoms): 6 s on 8 vCPUs (AMD EPYC).", "searches for lower electronic states, and single points in r²SCAN, PBEsol and RPBE, in our DFT code, 2 runs (112 atoms): 53 to 59 s each on one H200."]}